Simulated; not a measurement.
{"formula": "CaV4O10", "space_group": "Pmm2", "property": "magnetic ordering temperature, exchange couplings and magnons", "method": {"name": "r²SCAN+U (U = 1 eV on V) fit to collinear orders' energies, with a classical Monte Carlo", "program": "The DFT code and UppASD 6.0.2", "known_error": "On oxides and fluorides with a U it was mostly too low, and came within a quarter of the measured ordering temperature for 7 of 9 in our first test but only 1 of 11 in a second, where it gave 0.1 to 2 times the measured one, and it was far too high for a ferromagnetic iodide."}, "notes": ["The couplings are from the energies of collinear orders, with the relaxed crystal held. 17 runs were made, in cells of up to 30 atoms. The k-meshes have 48 to 100 points.", "The Curie–Weiss temperature is much rougher than an ordering temperature, and can have the wrong sign where couplings compete.", "A coupling's neighbours are the number of such pairs that an atom of its first site has, on average.", "With the same couplings, quantum spins S would have mean-field and Curie–Weiss temperatures (S + 1)/S times as large as these classical ones.", "With a U the couplings and magnons may still be too strong. Classical spins order too low, which can hide that in the temperature.", "An element's sites are numbered as they come in the structure.", "The remaining notes are on the crystal's structure and ground state.", "r²SCAN+U can choose the wrong magnetic order, or give one to a crystal that really has none.", "A U can give moments to a compound with one d electron that really has none, as it does the metal SrVO₃, and VO₂, whose ions really pair."], "caution": "Some of these results are doubtful; see the notes after them.", "structure": {"cell": {"a": 3.578, "b": 11.289, "c": 4.816}, "sites": [["Ca", "1a", 0, 0, 0], ["V", "2g", 0, 0.3492, 0.2222], ["V", "2h", 0.5, 0.1552, 0.462], ["O", "1b", 0, 0.5, 0.3279], ["O", "1c", 0.5, 0, 0.3097], ["O", "2g", 0, 0.1768, 0.3204], ["O", "2g", 0, 0.3504, 0.8956], ["O", "2h", 0.5, 0.1274, 0.7976], ["O", "2h", 0.5, 0.3217, 0.3344]], "relaxed_in": "r²SCAN+U (U = 1 eV on V)", "starting_structure": "a calculated one from the Alexandria database"}, "values": {"neel_temperature_K": null, "mean_field_temperature_K": 91, "curie_weiss_temperature_K": -97, "model_keeps_the_order": true, "magnon_bandwidth_meV": 39, "fastest_magnon_speed_km_per_s": 13, "mean_spins_with_what_they_induce_μB": {"V2": 1.0}, "chief_couplings": [{"pair": "V2–V2", "distance_Å": 3.5, "neighbours": 1, "spins": "opposed", "J_meV": -18.1}, {"pair": "V2–V2", "distance_Å": 3.58, "neighbours": 2, "spins": "opposed", "J_meV": -3.1}, {"pair": "V2–V2", "distance_Å": 4.82, "neighbours": 2, "spins": "opposed", "J_meV": 0.01}, {"pair": "V2–V2", "distance_Å": 5.01, "neighbours": 2, "spins": "parallel", "J_meV": -0.43}, {"pair": "V2–V2", "distance_Å": 5.96, "neighbours": 2, "spins": "parallel", "J_meV": 0.0}, {"pair": "V2–V2", "distance_Å": 6.0, "neighbours": 4, "spins": "parallel", "J_meV": 0.05}, {"pair": "V2–V2", "distance_Å": 6.95, "neighbours": 4, "spins": "opposed", "J_meV": 0.02}, {"pair": "V2–V2", "distance_Å": 7.78, "neighbours": 1, "spins": "parallel", "J_meV": 0.0}]}, "ground_state": {"method": "r²SCAN+U", "program": "dft", "energy_above_hull_meV_per_atom": 37, "magnetic_order": "antiferromagnetic"}, "notes_on_the_results": {"notes": ["They are fitted to E = −Σ J e·e over pairs of unit vectors, so a positive J favours parallel spins. There are 8 couplings, out to 7.8 Å, which take in those of longer bonds. The fit has no separate term for one bond within that reach. The fit misses the energies by 0.00 meV per spin, where those energies span 25 meV per spin.", "All of one atom's couplings add up to: V2 +23.6 meV. In such a sum each counts as positive where it favours this order. In the model, parallel spins lie 24 meV per spin above this order, with the structure held.", "This order isn't quite stable in the model, but cooling it in UppASD finds nothing that is lower by a thousandth of its energy.", "In a classical Monte Carlo (UppASD) it orders at 5.7 K, against 91 K in mean field. Its couplings of over a twentieth of the strongest join the spins only into chains. The Monte Carlo's figure then rests on what little holds the order together, and on the shape of the sample that was simulated, so it isn't given as a value. Whether and where the real crystal orders would also depend on quantum fluctuations and on the anisotropy, which is left out.", "The magnons are from linear spin-wave theory without anisotropy. The long waves' speed in the slowest direction couldn't be settled.", "The remaining notes are on the crystal's structure and ground state.", "Learned potentials relaxed some other structures of this formula and put them higher, and DFT didn't calculate them, so one may still be lower."]}, "run_times": {"this_property": ["r²SCAN+U single point, 16 runs (spin-polarised): from 13 s (15 atoms, 100 k-points) to 32 s (30 atoms, 60 k-points) on 16 vCPUs, summing to 6.3 min.", "r²SCAN+U single point (15 atoms, 100 k-points, spin-polarised): 26 s on 4 vCPUs (AMD EPYC).", "UppASD, classical Heisenberg Monte Carlo temperature scan with the model's ground state and spin waves (4 spins and 36 couplings per cell, supercells of some thousands of spins): 22 s on 16 vCPUs (AMD EPYC).", "Together these used 1.8 vCPU-hours."]}}